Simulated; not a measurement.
{"formula": "Rb2LiFeF6", "space_group": "Fm-3m", "property": "infrared spectrum", "method": {"name": "r²SCAN+U (U = 2.5 eV on Fe), from the harmonic vibrations at Γ and the Born charges, with those charges from Berry phases, and with the electronic permittivity in HSE06", "program": "dft", "known_error": "In our tests of r²SCAN on 200 measured infrared and Raman lines of 41 crystals, half of the frequencies were within 1.6% and nine in ten within 7%, soft ones worst, but no intensity was compared with a measurement; none of those tests was on a magnet."}, "notes": ["In our tests HSE06's electronic permittivity was 5% below the measured one in MnO, and 7 to 25% below PBEsol+U's in four oxides.", "By symmetry, the optical modes are A1g + Eg + 2T2g, seen in Raman spectra alone; 4T1u, seen in infrared spectra alone; and T1g + T2u, seen in neither.", "Only a few kinds of bond are examined in naming a mode's motion, so it may also stretch others.", "The magnetic order has less symmetry than the atoms, and the modes are averaged over its domains, so any splitting that it causes is left out.", "The lines are at their harmonic, transverse frequencies. Stability away from Γ wasn't calculated. Intensities are areas, averaged over directions and for a mole of the formula as it's written. A relative one has the largest as 100, and is null where symmetry forbids the line. Only the main shares of the kinetic energy are given.", "The remaining notes are on the crystal's structure and ground state.", "In our tests on five chlorides and bromides, the gap in r²SCAN with a U was up to 1.5 eV too narrow. We have tested no fluoride, whose gap may be several eV too narrow.", "r²SCAN+U can choose the wrong magnetic order, or give one to a crystal that really has none."], "values": {"infrared_active_lines": 4, "strongest_line_cm-1": 206, "its_intensity_km_per_mol": 1218, "total_intensity_km_per_mol": 2659, "highest_polar_longitudinal_frequency_cm-1": 512, "lines": [{"frequency_cm-1": 108, "symmetry": "T2g", "relative_intensity": null, "raman_active": true, "kinetic_energy": "Rb 99%"}, {"frequency_cm-1": 135, "symmetry": "T1u", "relative_intensity": 36, "raman_active": false, "kinetic_energy": "Rb 48%, F 35%, Fe 17%"}, {"frequency_cm-1": 136, "symmetry": "T1g", "relative_intensity": null, "raman_active": false, "kinetic_energy": "F 100%", "motion": "turns FeF₆ groups"}, {"frequency_cm-1": 198, "symmetry": "T2u", "relative_intensity": null, "raman_active": false, "kinetic_energy": "F 100%", "motion": "bends FeF₆ groups"}, {"frequency_cm-1": 206, "symmetry": "T1u", "relative_intensity": 100, "raman_active": false, "kinetic_energy": "Li 89%"}, {"frequency_cm-1": 270, "symmetry": "T1u", "relative_intensity": 37, "raman_active": false, "kinetic_energy": "F 68%, Fe 31%", "motion": "bends FeF₆ groups"}, {"frequency_cm-1": 273, "symmetry": "T2g", "relative_intensity": null, "raman_active": true, "kinetic_energy": "F 99%", "motion": "bends FeF₆ groups"}, {"frequency_cm-1": 320, "symmetry": "Eg", "relative_intensity": null, "raman_active": true, "kinetic_energy": "F 100%", "motion": "stretches Fe–F antisymmetrically"}, {"frequency_cm-1": 447, "symmetry": "T1u", "relative_intensity": 45, "raman_active": false, "kinetic_energy": "F 58%, Fe 34%", "motion": "stretches Fe–F antisymmetrically"}, {"frequency_cm-1": 500, "symmetry": "A1g", "relative_intensity": null, "raman_active": true, "kinetic_energy": "F 100%", "motion": "stretches Fe–F symmetrically"}]}, "structure": {"cell": {"a": 8.202}, "sites": [["Rb", "8c", 0.25, 0.25, 0.25], ["Li", "4a", 0, 0, 0], ["Fe", "4b", 0.5, 0.5, 0.5], ["F", "24e", 0.2614, 0, 0]], "relaxed_in": "r²SCAN+U (U = 2.5 eV on Fe)", "starting_structure": "a calculated one from the Materials Cloud three-dimensional crystals database, as copied in the data set Massive Atomic Diversity"}, "ground_state": {"method": "r²SCAN+U", "program": "dft", "energy_above_hull_meV_per_atom": 0, "magnetic_order": "antiferromagnetic"}, "notes_on_the_results": {"notes": ["The Born charges, as means over directions and each element's atoms, are 1.24 for Rb, 1.31 for Li, 3.12 for Fe and −1.15 for F. A line's dipole needn't follow from the mean Born charges, since their principal values run from −1.60 to −0.93 for F. A flat surface's strongest phonon polariton, at which the permittivity is −1, lies at 485 cm⁻¹, and most of its motion is that of lines of higher frequency than the one at 206 cm⁻¹."]}, "run_times": {"this_property": ["r²SCAN+U finite-difference Γ-point phonons with their ground state (20 atoms, 36 k-points, spin-polarised): 37 s on 16 vCPUs (AMD EPYC).", "r²SCAN+U single point with Berry-phase polarisation, 11 runs (20 atoms, 48 k-points, spin-polarised): 12 to 26 s each on 4 vCPUs (AMD EPYC), summing to 3.3 min.", "r²SCAN+U single point with Berry-phase polarisation, 2 runs (20 atoms, 48 k-points, spin-polarised): 9 to 10 s each on 16 vCPUs.", "HSE06 single point (20 atoms, 8 k-points, spin-polarised): 8 s on 16 vCPUs (Intel Xeon).", "HSE06 DFPT permittivity and Born charges with their ground state (20 atoms, 8 k-points, further k-points of its own for the field's response, spin-polarised): 84 s on 16 vCPUs (Intel Xeon).", "Together these used 53 vCPU-minutes."]}}